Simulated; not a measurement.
{"formula": "W2Cr3Si", "space_group": "R-3m", "property": "relaxed structure and formation energy", "method": {"name": "r²SCAN", "program": "dft", "known_error": "On magnetic metals in our tests, it missed measured formation enthalpies by 0.08 eV per atom and volumes by 2% on average. Its competing phases and elements may have used any of our builds. Put on one zero, their energies agreed within 0.13 meV per atom in nine of ten, but about one magnetic run in fifty ended in another state."}, "notes": ["A learned potential took the relaxation's first steps, and DFT finished it. No distortion of lower symmetry was looked for, except any that an order of spins or orbitals brings, so the crystal may be unstable against one.", "The values with spin–orbit coupling rest on a further run, with no atom moved and the spins started along c. All the others leave it out.", "The hull is built from a list of measured and predicted phases of these elements, in the same method. Most of those were relaxed by a learned potential and then loosely by DFT, which in a few left the potential's cell as it was.", "In our tests the cohesive energies of 22 transition metals missed by 0.4 eV per atom on average, and a compound carries its elements' errors in proportion.", "The states at the Fermi level are averaged over about 0.1 eV.", "The formation energy is relative to bcc W, antiferromagnetic bcc Cr and diamond Si.", "Our list of phases has no other structure of this formula, so none was compared.", "r²SCAN puts the magnetic metals Cr, Fe and Co too low in energy beside many of their compounds, so one that has been made can seem unstable, most of all where that element is among its competing phases. In our tests, the formation energies of CoSb, Co₂P, Zr₂Co, HfCo₂, FeGe, FeSi and Cr₃Si lay about 0.1 to 0.2 eV per atom above measured ones, but those of Pt's alloys with Cr or Fe (CrPt₃, FePt, FePt₃ and Fe₃Pt) lay about as far below."], "caution": "Some of these results are doubtful; see the notes after them.", "values": {"formation_energy_eV_per_atom": -0.027, "energy_above_hull_meV_per_atom": 80, "cohesive_energy_eV_per_atom": 5.2, "band_gap_eV": 0.0, "states_at_fermi_level_per_eV_per_atom": 0.81, "unenhanced_sommerfeld_coefficient_mJ_per_K2_per_mol_of_atoms": 1.9, "density_g_per_cm3": 11.87, "volume_Å3_per_atom": 12.87, "magnetic_order": "ferrimagnetic", "kind_of_order_is_decided_in_this_method": false, "net_moment_μB_per_formula_unit": 0.1, "formation_energy_with_spin_orbit_eV_per_atom": -0.02, "band_gap_with_spin_orbit_eV": 0.0, "states_at_fermi_level_with_spin_orbit_per_eV_per_atom": 0.79, "dimensions_of_bonding": 3, "is_polar": false, "nearest_neighbours_Å": {"Cr–Cr": 2.36, "Cr–Si": 2.42, "W–Si": 2.77}, "neighbours": {"W": "3 Si at 2.77 Å, 9 Cr (6 at 2.79 and 3 at 2.86 Å) and 4 W (3 at 2.92 and 1 at 2.96 Å)", "Cr": "4 Cr at 2.36 Å, 2 Si at 2.42 Å and 6 W (4 at 2.79 and 2 at 2.86 Å) [icosahedron]", "Si": "6 Cr at 2.42 Å and 6 W at 2.77 Å [icosahedron]"}, "lowest_mixture_of_other_formulas": [{"formula": "Cr3Si", "space_group": "Pm-3n", "share_of_atoms": 0.667, "formation_energy_eV_per_atom": -0.161, "structure_is_from": "the Materials Project"}, {"formula": "W", "share_of_atoms": 0.333}], "energy_above_that_mixture_meV_per_atom": 80}, "structure": {"cell": {"a": 4.722, "c": 11.994}, "sites": [["W", "6c", 0, 0, 0.3765], ["Cr", "9d", 0.5, 0, 0.5], ["Si", "3a", 0, 0, 0]], "relaxed_in": "r²SCAN", "before_relaxation": {"source": "a calculated one from the Alexandria database", "space_group": "R-3m", "cell": {"a": 4.754, "c": 12.031}, "sites": [["W", "6c", 0, 0, 0.3766], ["Cr", "9d", 0.5, 0, 0.5], ["Si", "3a", 0, 0, 0]]}}, "notes_on_the_results": {"notes": ["The magnetic order is undecided, since the lowest states are too close to rank with confidence. DFT often gives a metal weak moments that the real one lacks, so this one's may not be real."]}, "run_times": {"relaxation_and_ground_state": ["The learned potential PET-OMat, first guess at the structure, which DFT may not use (6 atoms): 10 s on 4 vCPUs (AMD EPYC).", "r²SCAN single point, 11 runs: from 7 s (6 atoms, 700 k-points, light settings) to 27 s (12 atoms, 256 k-points, spin-polarised, light settings) on 4 vCPUs, summing to 2.4 min.", "r²SCAN single point, 15 runs: from 6 s (12 atoms, 392 k-points, light settings) to 1.9 min (12 atoms, 350 k-points, spin-polarised, light settings) on 16 vCPUs, summing to 8.5 min.", "r²SCAN relaxation (6 atoms, 8×8×8 k-mesh, 6 steps): 8 s on 4 vCPUs (AMD EPYC).", "r²SCAN relaxation, 6 runs (spin-polarised): from 17 s (6 atoms, 432 k-points, 8 steps) to 83 s (12 atoms, 784 k-points, 5 steps) on 16 vCPUs, summing to 4.0 min.", "r²SCAN single point with band energies (12 atoms, 605 k-points, bands at 392 k-points, spin-polarised): 98 s on 16 vCPUs (Intel Xeon).", "r²SCAN single point with density of states (12 atoms, 108 k-points, 864-point k-mesh for the density of states, spin-polarised): 15 s on 16 vCPUs (Intel Xeon).", "r²SCAN+SOC single point with density of states (12 atoms, 108 k-points, 864-point k-mesh for the density of states): 2.5 min on 16 vCPUs (Intel Xeon).", "Together these used 4.7 vCPU-hours."]}}